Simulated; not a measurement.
{"formula": "Sc3CuSe", "space_group": "C2/m", "property": "plasma frequency and Fermi velocity", "method": {"name": "r²SCAN", "program": "The DFT code and BoltzTraP2 26.3.1", "known_error": "In our tests on 28 metals, its plasma frequencies missed the measured ones by 13% in the median and were mostly too high, most of all in the magnets Fe and FeSn, at 1.7 and 2.6 times the measured."}, "notes": ["BoltzTraP2 interpolated the bands from 148 irreducible k-points. The sums over the Fermi surface are at 300 K, without spin–orbit coupling. The plasma frequency is Drude's, unscreened. All electrons are taken to have one mean free path λ, which isn't calculated. Correlations that make electrons heavier are left out.", "These are the figures of the magnetic order that is given, and can change much with that order.", "The remaining notes are on the crystal's structure and ground state.", "r²SCAN can give a metal moments that are too large, or that the real one lacks, and can choose the wrong order."], "values": {"plasma_frequency_eV": 1.72, "rms_fermi_velocity_1e5_m_per_s": 2.19, "resistivity_times_mean_free_path_1e-16_ohm_m2": 38.8, "lowest_plasma_frequency_eV": 1.16, "highest_plasma_frequency_eV": 2.42, "resistivity_times_mean_free_path_along_best_axis_1e-16_ohm_m2": 21.1, "resistivity_times_mean_free_path_along_worst_axis_1e-16_ohm_m2": 77.5}, "structure": {"cell": {"a": 19.762, "b": 3.595, "c": 5.64, "beta": 98.09}, "sites": [["Sc", "4i", 0.0025, 0, 0.2529], ["Sc", "4i", 0.1929, 0, 0.1165], ["Sc", "4i", 0.3717, 0, 0.4294], ["Cu", "4i", 0.23, 0, 0.6237], ["Se", "4i", 0.4136, 0, 0.9617]], "relaxed_in": "r²SCAN", "starting_structure": "a calculated one from the Alexandria database"}, "ground_state": {"method": "r²SCAN", "program": "dft", "energy_above_hull_meV_per_atom": 82, "magnetic_order": "antiferromagnetic"}, "notes_on_the_results": {"notes": ["The plasma frequency is 2.42 eV along b, 1.30 at 24° from [10−1] and 1.16 at 34° from [101], with a root mean square of 1.72. On their own k-mesh, these sums have 0.47 states per eV and atom at the Fermi level.", "The resistivity times λ is 21.1 × 10⁻¹⁶ Ω m² along b, 58.6 at 20° from c and 77.5 at 20° from the normal to the bc plane, with a harmonic mean of 38.8."]}, "run_times": {"this_property": ["r²SCAN single point with band energies, 3 runs (20 atoms, 240 k-points, spin-polarised): from 1.7 min (bands at 64 k-points) to 2.8 min (bands at 320 k-points) on 16 vCPUs (Intel Xeon), summing to 6.7 min.", "BoltzTraP2, band interpolation and Boltzmann transport, 2 runs (20 atoms, 26 bands): 4 s (64 irreducible k-points) and 4 s (148 irreducible k-points) on 4 vCPUs (AMD EPYC).", "Together these used 1.8 vCPU-hours."]}}